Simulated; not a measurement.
{"formula": "Ge2BrCl3", "space_group": "C2/m", "property": "orbital make-up of the electronic states", "method": {"name": "r²SCAN+rVV10, with Löwdin's projections of the states", "program": "our DFT code", "known_error": "In our tests on 61 crystals, our DFT code and VASP agreed within 0.05 eV on a centre and 1 point on a share nine times in ten, but another choice of orbitals often changes a share by 10 to 60% of itself, and typically moves a centre by 0.1 eV, or by 0.3 for an early metal's d and 0.7 for a metal's p."}, "notes": ["Our DFT code projects the states on free atoms' orbitals, made orthogonal by Löwdin's method, and our own script averages over energy, so counts and shares are approximate.", "A shell's centre is the mean energy of the middle 80% of its filled states, over all its element's atoms, and its marks are the means around their 10% and 90% points. Its count includes its share of the bonds, so a formally empty shell has one too.", "Energies are from the valence-band top, and states are counted down to −17 eV. A shell may have gaps between its marks, so its centre is a mean and needn't be a level. Weight in a distant band can pull a mark far out, and the centre too.", "The shares of the highest filled and the lowest empty state are means over any states that are degenerate with them. Those within 0.3 eV can differ, since a flatter band nearby can outweigh that state.", "The rest of the states lies in shells that aren't named, such as most elements' outer s, or in no orbital, as between the atoms.", "These states are calculated without spin–orbit coupling, which would split Br 4p.", "The remaining notes are on the crystal's structure and ground state.", "The gap of a halide in r²SCAN+rVV10 is typically 25 to 35% too narrow, by our tests."], "values": {"filled_shells": {"Ge 4s": {"electrons_per_atom": 1.9, "centre_eV": -5.67, "lower_mark_eV": -9.6, "upper_mark_eV": -0.4}, "Ge 4p": {"electrons_per_atom": 1.6, "centre_eV": null, "lower_mark_eV": null, "upper_mark_eV": -1.4}, "Br 4p": {"electrons_per_atom": 5.2, "centre_eV": -2.08, "lower_mark_eV": -4.4, "upper_mark_eV": -0.5}, "Cl 3p": {"electrons_per_atom": 5.3, "centre_eV": -2.62, "lower_mark_eV": -5.0, "upper_mark_eV": -1.0}}, "shares_within_0.3_eV_of_the_valence_band_top_percent": {"Cl 3p": 39, "Br 4p": 28, "Ge 4s": 25, "Ge 4p": 7, "the rest": 1}, "shares_within_0.3_eV_of_the_conduction_band_bottom_percent": {"Ge 4p": 76, "Cl 3p": 4, "Br 4p": 2, "Ge 4s": 1, "the rest": 16}, "shares_of_the_highest_filled_state_percent": {"Cl 3p": 46, "Br 4p": 24, "Ge 4s": 23, "Ge 4p": 6, "the rest": 1}, "shares_of_the_lowest_empty_state_percent": {"Ge 4p": 77, "Cl 3p": 2, "Br 4p": 2, "Ge 4s": 1, "the rest": 18}}, "structure": {"cell": {"a": 17.23, "b": 3.848, "c": 12.162, "beta": 122.25}, "sites": [["Ge", "4i", 0.1366, 0, 0.3753], ["Ge", "4i", 0.365, 0, 0.1232], ["Br", "4i", 0.0826, 0, 0.6986], ["Cl", "4i", 0.2175, 0, 0.088], ["Cl", "4i", 0.2855, 0, 0.4141], ["Cl", "4i", 0.4103, 0, 0.7854]], "relaxed_in": "r²SCAN+rVV10", "starting_structure": "a calculated one from the Alexandria database"}, "ground_state": {"method": "r²SCAN+rVV10", "program": "our DFT code", "energy_above_hull_meV_per_atom": 50, "magnetic_order": "none"}, "notes_on_the_results": {"notes": ["Part of Ge 4p lies far down, among the s bands, which pull its lower mark down to −14.9 eV, and can pull its centre too, which comes out at −4.61 eV, so neither is given as a value.", "The remaining notes are on the crystal's structure and ground state.", "Another structure of this formula, one from our own calculations in space group Pmn2_1, lies 34 meV per atom below the crystal."]}, "run_times": {"this_property": ["Our DFT code, r²SCAN+rVV10 single point with density of states (12 atoms, 7×7×7 k-mesh, 15×15×15 k-mesh for the density of states): 2.8 min on 16 vCPUs (Intel Xeon)."]}}